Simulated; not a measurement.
{"formula": "GdNiO3", "space_group": "Pnma", "property": "barrier to an atom's migration", "of": {"atom": "O", "mechanism": "vacancy", "path": "the easiest that leads in all three directions"}, "method": {"name": "r²SCAN+U (U = 2.4 eV on Ni) in a supercell, on paths from nudged elastic bands in the learned potential PET-OMat", "program": "The DFT code, with UPET 0.3.1 and ASE 3.30 for the paths"}, "notes": ["The barrier is the least energy, above the lowest form of one isolated vacancy, at which the hops that were found join into one network in three directions. The energy to make the vacancy, its binding to other defects, and zero-point motion are left out.", "The supercell has 80 atoms and repeats every 10.5 Å, with the crystal's lattice held. The vacancy is neutral, since the crystal comes out as a metal. If the real one has a gap, its vacancy may be charged, and have another barrier.", "The potential's own figures and the size corrections come from structures that the learned potential PET-OMat relaxed and DFT didn't. The potential was trained on PBE.", "Each energy has its own size correction, for the strain between the defect and its periodic copies, which the potential finds in a cell of 320 atoms.", "The limiting hop is that of DFT's path, and needn't be the one that sets the potential's own barrier.", "An element's sites are numbered in the order in which the structure lists them.", "The search follows a limited number of forms and hops, and can miss a lower path.", "Fixed settings of the search for hops, unless a run says otherwise: BFGS relaxes the defect's forms to 0.015 eV/Å or for 150 steps, whichever comes first. Each hop is first relaxed halfway along, in up to 5 of the roomiest ways past the atoms in between. Only hops that may bear on a barrier, and a few more, get a band, by one of those ways. Another way gets one only if its middle lies below that band's top, so a lower way can be missed. A band starts with 5 to 9 images between its ends, and has springs of 1 eV/Å² and the improved tangent. FIRE moves it to 0.3 eV/Å or for 25 steps, and then, with its top image climbing and looser limits for the others, to 0.04 eV/Å or for 80 steps. A band that passes a resting place is split there. A top image that hasn't settled is then moved on its own, by BFGS. A hop is given up if its ends relax to other places, if over 0.12 eV/Å is left on its top image, or if an atom jumps over 2.2 Å between images. In a larger cell BFGS relaxes each form and saddle to 0.01 eV/Å or for 110 steps, with a saddle kept from moving along its band. Any band still running 120 minutes into the search is stopped, and so is any relaxation at 180 minutes.", "Fixed settings of DFT's correction of a hop: it takes up to 10 quasi-Newton steps, which start from the potential's force constants and move no atom over 0.2 Å. They end once the next is predicted to change the energy by under 0.02 eV, or 0.06 after the last that is allowed, and that change is added. A saddle whose first forces reach 0.15 eV/Å (rms) is also tested by a step off it, if any step is left.", "The remaining notes are on the crystal's structure and ground state.", "r²SCAN+U can choose the wrong magnetic order, or give one to a crystal that really has none."], "caution": "Some of these results are doubtful; see the notes after them.", "structure": {"cell": {"a": 5.493, "b": 7.51, "c": 5.261}, "sites": [["Gd", "4c", 0.064, 0.25, 0.4844], ["Ni", "4a", 0, 0, 0], ["O", "4c", 0.4779, 0.25, 0.5901], ["O", "8d", 0.2017, 0.5467, 0.7018]], "relaxed_in": "r²SCAN+U (U = 2.4 eV on Ni)", "starting_structure": "a calculated one from the Materials Project"}, "values": {"barrier_in_all_three_directions_eV": 0.93, "hops_calculated_in_DFT": [{"between": "O1 and O2", "length_Å": 2.73, "direction": "along ⟨112⟩", "saddle_above_the_lowest_form_eV": 0.8}, {"between": "O2 and O2", "length_Å": 2.77, "saddle_above_the_lowest_form_eV": 0.89}, {"between": "O1 and O2", "length_Å": 2.76, "saddle_above_the_lowest_form_eV": 0.9}, {"between": "O1 and O2", "length_Å": 2.79, "saddle_above_the_lowest_form_eV": 0.93}, {"between": "O2 and O2", "length_Å": 2.79, "direction": "in the ac plane", "saddle_above_the_lowest_form_eV": 0.98}], "energy_above_the_lowest_form_eV": {"O1": 0.0, "O2": 0.01}, "neighbours_of_the_moving_atom": {"at_the_limiting_saddle": "1 Ni at 1.79 Å and 2 Gd at 2.28 to 2.38 Å", "nearest_other_atom_there": "O at 2.48 Å", "nearest_Ni_there_had_they_not_moved": "1.69 Å", "nearest_Ni_when_it_is_on_its_lattice_site": "2 at 1.95 to 1.98 Å"}, "size_correction_in_the_barrier_eV": -0.02, "by_the_learned_potential_alone": {"barrier_in_all_three_directions_eV": 0.96, "energies_along_the_limiting_hop_without_size_correction_eV": [0.07, 0.35, 0.86, 1.05, 0.65, 0.19, 0.0], "limiting_hop_bows_by_Å": 0.4}}, "ground_state": {"method": "r²SCAN+U", "program": "dft", "energy_above_hull_meV_per_atom": 0, "magnetic_order": "ferromagnetic", "kind_of_order_is_decided_in_this_method": false}, "notes_on_the_results": {"notes": ["As the potential relaxes it, without DFT, the vacancy is lowest at O2. It is 0.07 eV higher at O1.", "The potential's figures are counted from its own lowest form, which it puts 0.07 eV below the one that is lowest in r²SCAN+U.", "The supercell's net moment is 130.0 μB with the vacancy at rest, and 130.0 at the saddle. Each was started from one pattern of spins, and other states of the spins or orbitals, which weren't searched, could shift the barrier. With a U and so small a gap there are many such states, so the two cells may have ended in unlike ones.", "On the potential's vacancy and saddle, r²SCAN+U found forces of 0.09 eV/Å (rms). Relaxing them in r²SCAN+U moved atoms by up to 0.07 Å. That took 1 step for the vacancy and 2 steps for the saddle.", "Of 13 candidate hops, the potential has a finished band for 8. With no correction for the cell's size, it has the limiting hop's top at 1.05 eV. The lowest hops that this calculation left to the potential are one from O2 to O2, of 3.05 Å along b, with its top at 1.21 eV; one from O1 to O2, of 2.77 Å, at 1.25 eV; one from O2 to O2, of 3.15 Å, at 1.49 eV. Those with no finished band include one from O1 to O1, of 3.22 Å in the ac plane, whose roughly relaxed middle lies at 1.66 eV.", "The easiest path, which crosses the crystal in the bc plane, takes 0.89 eV, by a calculation that rests partly on structures which only the potential relaxed.", "To the potential this lattice is squeezed, with a mean pressure of 5.0 GPa, which can shift its own values. PET-OMat learned the oxides and fluorides of Ni with a Hubbard U. PET-OMat takes no spins as input, and learned mostly from parallel ones.", "In the supercell the potential has 0.90 eV for the saddle that limits its own easiest path, and on the same structures, with no atom moved, a second potential, MACE-MPA-0, has 0.87 eV.", "The remaining notes are on the crystal's structure and ground state.", "Learned potentials relaxed some other structures of this formula and put them higher, and DFT didn't calculate them, so one may still be lower.", "The magnetic order is undecided, since the lowest states are too close to rank with confidence.", "The crystal comes out as a metal with its U, which suits insulators: a U favours moments, and an order of charges or orbitals that would open a gap can be missed."]}, "run_times": {"this_property": ["The learned potential PET-OMat, relaxations and nudged elastic bands for a vacancy's hops, then single points of the smaller cell in MACE-MPA-0 (79 atoms, at least 8 paths, minima and saddles relaxed again with 319 atoms): 2.6 min on 16 vCPUs (AMD EPYC).", "The learned potential PET-OMat, finite-difference Hessian to precondition DFT's steps, 7 runs (79 atoms): 50 to 69 s each on 4 vCPUs (AMD EPYC), summing to 6.9 min.", "r²SCAN+U single point, 7 runs (79 atoms, 72 k-points, spin-polarised): 6.6 to 12 min each on 16 vCPUs (AMD EPYC), summing to 65 min.", "r²SCAN+U single point, 9 runs (79 atoms, 72 k-points, spin-polarised): 5.0 to 8.7 min each on 32 vCPUs (AMD EPYC), summing to 60 min.", "Together these used 51 vCPU-hours."]}}